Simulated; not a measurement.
{"material": "Rh(111) on IrO₂(100) (rutile structure)", "family": "metal films on metallic oxides", "design": {"metal": "Rh(111)", "substrate": "IrO2(100)"}, "interface": "Rh(111) on IrO₂(100) (rutile structure)", "metal_structure": "fcc", "model": "A clean film on a clean face, at 0 K. It is strained to a common cell with at least six of its atoms to a layer, and never to a smaller one or a multiple of that, even where the two lattices match, so it usually meets the face at many different sites. The work of adhesion is the work to part them, or twice the metal's surface energy if that is less. The contact angle follows from it by the Young–Dupré equation.", "method": "r²SCAN+rVV10 with PAW at 450 eV, in the DFT code. The learned potential PET-MAD searched for the face's reconstruction and the film's placing, and DFT relaxed the lowest that it found, with the ceramic's lower half held and the film's outer layers rigid. There is no dipole correction. Each material's crystal and surface energy, and an insulator's band edges, were calculated once beforehand, and aren't among this design's timed runs.", "check_against_measurements": {"summary": "No measurement of wetting was found for these crystals, so the values are unchecked. On insulating oxides and halides, the same method's changes were 0.73 J/m² off, against 0.84 for predicting none.", "properties": {}}, "known_limit": "There is no Hubbard U, and no spin unless the metal is a magnet, so the oxide's metal ions at the cut face may be poorly described.", "work_of_adhesion_J_per_m2": 2.97, "work_to_part_J_per_m2": 2.97, "work_to_part_before_sides_relax_J_per_m2": 3.72, "work_to_part_by_PET_MAD_J_per_m2": 2.06, "contact_angle_degrees": 84, "metal_surface_energy_J_per_m2": 2.67, "ceramic_surface_energy_mean_of_both_faces_J_per_m2": 2.69, "first_layer_above_highest_ceramic_atom_angstrom": 1.82, "first_layer_to_nearest_ceramic_atom": {"Rh–O": {"least_angstrom": 1.96, "mean_angstrom": 2.51}, "Rh–Ir": {"least_angstrom": 2.57, "mean_angstrom": 2.81}}, "in_the_top_angstrom_of_a_cell_of_the_bare_face": "1 O and 1 Ir", "area_angstrom2": 84.8, "film_principal_strains": [0.0109, -0.0359], "angle_as_laid_between_film_shortest_in_plane_bond_and_face_shortest_repeat_degrees": 0.0, "k_mesh": [6, 2, 1], "crystals": ["IrO₂ is indexed in P42/mnm, with a = 4.473 Å, c = 3.159 Å, as DFT relaxed it. It started from the Crystallography Open Database's entry 2101854, which PET-MAD relaxed first."], "structure_relaxed_by_PET_MAD": {"cell_angstrom": [[-4.473, 0.0, 0.0], [0.0, -18.955, 0.0], [0.0, 0.0, 27.751]], "elements": ["O", "O", "O", "O", "O", "O", "Ir", "Ir", "Ir", "Ir", "Ir", "Ir", "O", "O", "O", "O", "O", "O", "O", "O", "O", "O", "O", "O", "Ir", "Ir", "Ir", "Ir", "Ir", "Ir", "O", "O", "O", "O", "O", "O", "O", "O", "O", "O", "O", "O", "Ir", "Ir", "Ir", "Ir", "Ir", "Ir", "O", "O", "O", "O", "O", "O", "O", "O", "O", "O", "O", "O", "Ir", "Ir", "Ir", "Ir", "Ir", "Ir", "O", "O", "O", "O", "O", "O", "Rh", "Rh", "Rh", "Rh", "Rh", "Rh", "Rh", "Rh", "Rh", "Rh", "Rh", "Rh", "Rh", "Rh", "Rh", "Rh", "Rh", "Rh", "Rh", "Rh", "Rh", "Rh", "Rh", "Rh", "Rh", "Rh", "Rh", "Rh", "Rh", "Rh", "Rh", "Rh", "Rh", "Rh", "Rh", "Rh", "Rh", "Rh", "Rh", "Rh", "Rh", "Rh", "Rh", "Rh", "Rh", "Rh", "Rh", "Rh", "Rh", "Rh", "Rh", "Rh", "Rh", "Rh", "Rh", "Rh"], "positions_angstrom": [[-2.95, -15.798, 5.5], [-2.95, -12.639, 5.5], [-2.95, -9.48, 5.5], [-2.95, -6.321, 5.5], [-2.95, -3.162, 5.5], [-2.95, -0.003, 5.5], [-2.269, -14.219, 6.424], [-2.269, -11.06, 6.424], [-2.269, -7.901, 6.424], [-2.269, -4.742, 6.424], [-2.269, -1.583, 6.424], [-2.269, -17.378, 6.424], [-1.324, -15.798, 7.242], [-1.324, -12.639, 7.242], [-1.324, -9.48, 7.242], [-1.324, -6.321, 7.242], [-1.324, -3.162, 7.242], [-1.324, -0.002, 7.242], [-3.548, -14.217, 7.863], [-3.548, -11.058, 7.863], [-3.548, -7.899, 7.863], [-3.548, -4.739, 7.863], [-3.548, -1.58, 7.863], [-3.548, -17.376, 7.863], [-4.473, -15.796, 8.658], [-4.473, -12.637, 8.658], [-4.473, -9.478, 8.658], [-4.473, -6.319, 8.658], [-4.473, -3.16, 8.658], [-4.473, -0.0, 8.658], [-0.856, -14.216, 9.526], [-0.856, -11.057, 9.526], [-0.856, -7.898, 9.526], [-0.856, -4.739, 9.526], [-0.856, -1.58, 9.526], [-0.856, -17.375, 9.526], [-3.138, -15.802, 10.11], [-3.129, -12.64, 10.089], [-3.125, -9.477, 10.078], [-3.129, -6.315, 10.089], [-3.138, -3.154, 10.11], [-3.142, -0.001, 10.118], [-2.22, -14.213, 10.934], [-2.212, -11.053, 10.907], [-2.212, -7.897, 10.907], [-2.222, -4.738, 10.934], [-2.236, -1.576, 10.968], [-2.236, -17.376, 10.967], [-1.283, -15.781, 11.7], [-1.265, -12.627, 11.65], [-1.26, -9.476, 11.633], [-1.266, -6.326, 11.65], [-1.284, -3.172, 11.7], [-1.298, 0.001, 11.741], [-3.483, -14.202, 12.45], [-3.461, -11.043, 12.4], [-3.462, -7.908, 12.401], [-3.485, -4.751, 12.449], [-3.553, -1.579, 12.485], [-3.552, -17.376, 12.484], [-0.007, -15.762, 13.267], [0.059, -12.595, 13.188], [0.072, -9.477, 13.168], [0.057, -6.36, 13.189], [-0.008, -3.194, 13.266], [-0.053, -0.0, 13.346], [-1.023, -14.107, 13.837], [-0.996, -11.016, 13.809], [-0.997, -7.937, 13.809], [-1.028, -4.846, 13.833], [-1.154, -1.67, 13.864], [-1.152, -17.282, 13.865], [-7.835, -1.305, 15.58], [-5.582, 0.002, 15.821], [-7.852, -3.994, 15.636], [-5.605, -2.608, 15.665], [-7.88, -6.695, 15.498], [-5.646, -5.33, 15.755], [-7.895, -9.478, 15.48], [-5.653, -8.087, 15.761], [-7.882, -12.26, 15.496], [-5.654, -10.868, 15.761], [-7.855, -14.956, 15.641], [-5.647, -13.623, 15.758], [-7.836, -17.643, 15.571], [-5.607, -16.344, 15.667], [-4.884, -1.356, 17.92], [-7.138, 0.001, 17.857], [-4.9, -4.036, 17.883], [-7.13, -2.701, 17.835], [-4.912, -6.754, 17.872], [-7.154, -5.416, 17.87], [-4.918, -9.476, 17.867], [-7.166, -8.123, 17.865], [-4.912, -12.198, 17.873], [-7.166, -10.83, 17.865], [-4.9, -14.916, 17.885], [-7.155, -13.537, 17.871], [-4.884, -17.597, 17.92], [-7.13, -16.253, 17.835], [-6.427, -1.353, 20.064], [-4.19, 0.001, 20.064], [-6.427, -4.061, 20.064], [-4.19, -2.707, 20.064], [-6.427, -6.769, 20.064], [-4.19, -5.415, 20.064], [-6.427, -9.477, 20.064], [-4.19, -8.123, 20.064], [-6.427, -12.184, 20.064], [-4.19, -10.831, 20.064], [-6.427, -14.892, 20.064], [-4.19, -13.538, 20.064], [-6.427, -17.6, 20.064], [-4.19, -16.246, 20.064], [-7.918, -1.353, 22.251], [-5.681, 0.001, 22.251], [-7.918, -4.061, 22.251], [-5.681, -2.707, 22.251], [-7.918, -6.769, 22.251], [-5.681, -5.415, 22.251], [-7.918, -9.477, 22.251], [-5.681, -8.123, 22.251], [-7.918, -12.184, 22.251], [-5.681, -10.831, 22.251], [-7.918, -14.892, 22.251], [-5.681, -13.538, 22.251], [-7.918, -17.6, 22.251], [-5.681, -16.246, 22.251]]}, "structure_relaxed_by_DFT": {"cell_angstrom": [[-4.473, 0.0, 0.0], [0.0, -18.955, 0.0], [0.0, 0.0, 27.751]], "elements": ["O", "O", "O", "O", "O", "O", "Ir", "Ir", "Ir", "Ir", "Ir", "Ir", "O", "O", "O", "O", "O", "O", "O", "O", "O", "O", "O", "O", "Ir", "Ir", "Ir", "Ir", "Ir", "Ir", "O", "O", "O", "O", "O", "O", "O", "O", "O", "O", "O", "O", "Ir", "Ir", "Ir", "Ir", "Ir", "Ir", "O", "O", "O", "O", "O", "O", "O", "O", "O", "O", "O", "O", "Ir", "Ir", "Ir", "Ir", "Ir", "Ir", "O", "O", "O", "O", "O", "O", "Rh", "Rh", "Rh", "Rh", "Rh", "Rh", "Rh", "Rh", "Rh", "Rh", "Rh", "Rh", "Rh", "Rh", "Rh", "Rh", "Rh", "Rh", "Rh", "Rh", "Rh", "Rh", "Rh", "Rh", "Rh", "Rh", "Rh", "Rh", "Rh", "Rh", "Rh", "Rh", "Rh", "Rh", "Rh", "Rh", "Rh", "Rh", "Rh", "Rh", "Rh", "Rh", "Rh", "Rh", "Rh", "Rh", "Rh", "Rh", "Rh", "Rh", "Rh", "Rh", "Rh", "Rh", "Rh", "Rh"], "positions_angstrom": [[-2.95, -15.798, 5.5], [-2.95, -12.639, 5.5], [-2.95, -9.48, 5.5], [-2.95, -6.321, 5.5], [-2.95, -3.162, 5.5], [-2.95, -0.003, 5.5], [-2.269, -14.219, 6.424], [-2.269, -11.06, 6.424], [-2.269, -7.901, 6.424], [-2.269, -4.742, 6.424], [-2.269, -1.583, 6.424], [-2.269, -17.378, 6.424], [-1.324, -15.798, 7.242], [-1.324, -12.639, 7.242], [-1.324, -9.48, 7.242], [-1.324, -6.321, 7.242], [-1.324, -3.162, 7.242], [-1.324, -0.002, 7.242], [-3.548, -14.217, 7.863], [-3.548, -11.058, 7.863], [-3.548, -7.899, 7.863], [-3.548, -4.739, 7.863], [-3.548, -1.58, 7.863], [-3.548, -17.376, 7.863], [-4.473, -15.796, 8.658], [-4.473, -12.637, 8.658], [-4.473, -9.478, 8.658], [-4.473, -6.319, 8.658], [-4.473, -3.16, 8.658], [-4.473, -0.0, 8.658], [-0.856, -14.216, 9.526], [-0.856, -11.057, 9.526], [-0.856, -7.898, 9.526], [-0.856, -4.739, 9.526], [-0.856, -1.58, 9.526], [-0.856, -17.375, 9.526], [-3.124, -15.804, 10.112], [-3.119, -12.64, 10.094], [-3.116, -9.477, 10.086], [-3.119, -6.315, 10.094], [-3.125, -3.152, 10.112], [-3.124, -0.0, 10.121], [-2.21, -14.217, 10.924], [-2.206, -11.056, 10.904], [-2.206, -7.899, 10.904], [-2.211, -4.738, 10.924], [-2.222, -1.573, 10.962], [-2.222, -17.382, 10.962], [-1.258, -15.785, 11.664], [-1.263, -12.626, 11.637], [-1.262, -9.477, 11.628], [-1.263, -6.329, 11.637], [-1.258, -3.17, 11.663], [-1.261, -0.0, 11.714], [-3.453, -14.2, 12.42], [-3.437, -11.046, 12.382], [-3.437, -7.909, 12.382], [-3.454, -4.755, 12.419], [-3.498, -1.573, 12.482], [-3.499, -17.383, 12.481], [0.038, -15.749, 13.214], [0.084, -12.598, 13.143], [0.097, -9.478, 13.126], [0.083, -6.357, 13.143], [0.037, -3.208, 13.213], [-0.005, 0.0, 13.34], [-1.028, -14.122, 13.742], [-0.999, -11.023, 13.724], [-1.0, -7.932, 13.724], [-1.029, -4.834, 13.74], [-1.112, -1.688, 13.792], [-1.114, -17.268, 13.793], [-7.887, -1.308, 15.618], [-5.64, 0.002, 15.757], [-7.906, -3.992, 15.586], [-5.67, -2.592, 15.596], [-7.935, -6.709, 15.548], [-5.699, -5.317, 15.647], [-7.948, -9.477, 15.531], [-5.706, -8.088, 15.663], [-7.935, -12.244, 15.548], [-5.706, -10.866, 15.663], [-7.906, -14.961, 15.589], [-5.699, -13.635, 15.647], [-7.887, -17.642, 15.6], [-5.67, -16.36, 15.599], [-4.944, -1.355, 17.877], [-7.194, 0.002, 17.825], [-4.957, -4.036, 17.82], [-7.187, -2.706, 17.792], [-4.964, -6.748, 17.812], [-7.203, -5.41, 17.797], [-4.967, -9.477, 17.811], [-7.21, -8.118, 17.796], [-4.964, -12.205, 17.812], [-7.211, -10.835, 17.795], [-4.958, -14.917, 17.821], [-7.203, -13.544, 17.798], [-4.944, -17.598, 17.877], [-7.188, -16.249, 17.792], [-6.475, -1.353, 20.0], [-4.239, 0.001, 20.0], [-6.475, -4.061, 20.0], [-4.239, -2.707, 20.0], [-6.475, -6.769, 20.0], [-4.239, -5.415, 20.0], [-6.475, -9.477, 20.0], [-4.239, -8.123, 20.0], [-6.475, -12.184, 20.0], [-4.239, -10.831, 20.0], [-6.475, -14.892, 20.0], [-4.239, -13.538, 20.0], [-6.475, -17.6, 20.0], [-4.239, -16.246, 20.0], [-7.966, -1.353, 22.187], [-5.73, 0.001, 22.187], [-7.966, -4.061, 22.187], [-5.73, -2.707, 22.187], [-7.966, -6.769, 22.187], [-5.73, -5.415, 22.187], [-7.966, -9.477, 22.187], [-5.73, -8.123, 22.187], [-7.966, -12.184, 22.187], [-5.73, -10.831, 22.187], [-7.966, -14.892, 22.187], [-5.73, -13.538, 22.187], [-7.966, -17.6, 22.187], [-5.73, -16.246, 22.187]]}, "run_times": ["search of a film's placings with PET-MAD (128 atoms): 104 s on 16 vCPUs (AMD EPYC).", "r²SCAN+rVV10 relaxation of a slab, 5 runs (56 to 128 atoms): 26 to 687 s each on 16 vCPUs (AMD EPYC, Intel Xeon)."]}